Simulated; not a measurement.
{"formula": "Sc2Ru5SnB2", "space_group": "P4/mbm", "property": "Mössbauer parameters", "of": {"nucleus": "119Sn"}, "method": {"name": "r²SCAN", "program": "dft", "known_error": "In our tests its isomer shifts missed 27 measured ones by 0.12 mm/s on average, and its splittings were typically a quarter off, and too large for tin(II)."}, "notes": ["The parameters are for atoms at rest. Velocities are for the γ ray of 23.87 keV. The splitting has the sign of eQVzz, for the excited level's tabulated quadrupole moment Q of −132 mb (Stone, IAEA, INDC(NDS)-0833, 2021).", "The isomer shift is against CaSnO₃ or SnO₂, from the density at the nucleus by a straight line that is fitted to the measured shifts of 27 sites. How well it ranks similar crystals hasn't been tested.", "Spin–orbit coupling is left out, which can move the gradients at and beside Sn. In our tests it moved some heavy elements' by next to nothing, and Bi's in Bi₂Se₃ by over half."], "values": {"sites": {"Sn": {"isomer_shift_mm_per_s": 1.34, "quadrupole_splitting_mm_per_s": -0.93, "Vzz_1e21_V_per_m2": 11.2, "asymmetry": 0, "Vzz_axis": "along c"}}}, "structure": {"cell": {"a": 9.48, "c": 3.061}, "sites": [["Sc", "4g", 0.1753, 0.6753, 0], ["Ru", "2c", 0, 0.5, 0.5], ["Ru", "8j", 0.0712, 0.2221, 0.5], ["Sn", "2a", 0, 0, 0], ["B", "4g", 0.378, 0.878, 0]], "relaxed_in": "r²SCAN", "starting_structure": "a calculated one from the Alexandria database"}, "ground_state": {"method": "r²SCAN", "program": "dft", "energy_above_hull_meV_per_atom": 22, "magnetic_order": "none"}, "notes_on_the_results": {"notes": ["By Löwdin's projections, Sn's valence shell holds 1.22 s and 2.85 p electrons, of which the p orbital along the axis of Vzz holds 0.83 electrons, and the two across it 1.01 each on average. These counts move charge from anions to cations, so they compare only between sites with like neighbours, and to about 0.03 electron. In our tests an imbalance of under 0.2 electron followed the gradient poorly. In a few test crystals an s electron was worth about +3.6 mm/s of shift, and a p electron −0.4."]}, "run_times": {"this_property": ["r²SCAN single point with electric field gradients, 2 runs (20 atoms): 12 s (324 k-points) and 18 s (700 k-points) on 16 vCPUs (AMD EPYC).", "r²SCAN single point (20 atoms, 324 k-points): 19 s on 16 vCPUs (AMD EPYC).", "Together these used 13 vCPU-minutes."]}}